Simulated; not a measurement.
{"formula": "Sn(SO4)2", "space_group": "P2_1/c", "property": "refractive index and optical absorption", "method": {"name": "r²SCAN by independent particles, moved to HSE06's gap, without excitons, local fields, phonons or spin–orbit coupling", "program": "dft", "known_error": "In our tests on 54 crystals with direct gaps over 1.2 eV, it missed the refractive index measured below the gap by 3% on average, while Abbe numbers were about a quarter too high, and absorption near the edge was often only half the measured."}, "notes": ["The remaining notes are on the crystal's structure and ground state.", "The gap in r²SCAN is typically 20 to 30% too narrow, by our tests."], "values": {"refractive_index_at_long_wavelengths": 1.65, "electronic_permittivity": 2.71, "refractive_index_at_589_nm": 1.66, "birefringence_at_long_wavelengths": 0.008, "birefringence_at_589_nm": 0.008, "abbe_number": 58, "onset_of_direct_absorption_at_1_per_μm_eV": 5.46, "onset_above_band_gap_eV": 0.55, "onset_of_direct_absorption_at_10_per_μm_eV": 6.21, "direct_absorption_at_589_nm_per_μm": 0, "efficiency_of_an_ideal_solar_cell_0.5_μm_thick_by_direct_absorption_percent": 0.0}, "structure": {"cell": {"a": 5.067, "b": 10.72, "c": 10.722, "beta": 92.04}, "sites": [["Sn", "2a", 0, 0, 0], ["Sn", "2d", 0.5, 0, 0.5], ["S", "4e", 0.0117, 0.1883, 0.4685], ["S", "4e", 0.4847, 0.0398, 0.8031], ["O", "4e", 0.0023, 0.6772, 0.163], ["O", "4e", 0.0626, 0.6867, 0.4813], ["O", "4e", 0.1665, 0.6007, 0.9633], ["O", "4e", 0.204, 0.0237, 0.8422], ["O", "4e", 0.2839, 0.161, 0.5245], ["O", "4e", 0.3442, 0.0305, 0.103], ["O", "4e", 0.4442, 0.6668, 0.7107], ["O", "4e", 0.4972, 0.5365, 0.1864]], "relaxed_in": "r²SCAN", "starting_structure": "a calculated one from the Open Quantum Materials Database"}, "ground_state": {"method": "r²SCAN", "program": "dft", "energy_above_hull_meV_per_atom": 0, "magnetic_order": "none"}, "notes_on_the_results": {"notes": ["Every transition is moved up by 1.17 eV, which makes the least direct gap 4.97 eV, as in HSE06. The band gap in HSE06 is 4.91 eV, and without phonons nothing is absorbed between the two.", "The transition across r²SCAN's least direct gap, at Γ, is forbidden or nearly so: its Kane energy 2|p|²/m is under 0.01 eV. The first transition at that point whose mean Kane energy is 1 eV or more lies 1.88 eV higher.", "Direct absorption that is under 1 per μm, but can still matter in a thick piece, begins at the least direct gap of 4.97 eV.", "Some polarisation reaches 1 per μm at 5.42 eV, and at 5.56 eV all of them do, a spread of 0.15 eV. The first polarisation lies along b and the last along a, 90° apart.", "Up to 12 eV, the mean ε₂, smoothed by 0.1 eV, has peaks of 1.2 at 7.0 eV and 4.6 at 11.4 eV.", "The onsets share the error of HSE06's gap. In our tests on crystals other than halides to which it gave 4 to 6 eV, HSE06 missed 14 measured band gaps by 0.4 eV on average, nearly always too narrow, and 28 edges of absorption by as much, either way."]}, "run_times": {"this_property": ["HSE06 single point with band energies (44 atoms, 8 k-points, bands at 6 k-points): 46 s on 16 vCPUs (AMD EPYC).", "r²SCAN single point with independent-particle optics (44 atoms, 45 k-points, 275 bands, k·p interpolation between the k-points): 56 s on 16 vCPUs (AMD EPYC).", "r²SCAN single point with independent-particle optics (44 atoms, 45 k-points, 1 k-point for the optics, 74 empty bands): 30 s on 16 vCPUs (AMD EPYC).", "Together these used 35 vCPU-minutes."]}}